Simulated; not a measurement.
{"formula": "MgZr2Ni", "space_group": "P4mm", "property": "optical response and colour of a metal", "method": {"name": "r²SCAN", "program": "dft", "known_error": "In our tests on 21 metals, its reflectance near 633 nm missed the measured one by 4 percentage points in the median, but by 19 to 28 in copper, TiN and AuAl₂, and in an earlier test by 38 in VN."}, "notes": ["The spectrum is that of independent particles, without local fields or spin–orbit coupling. The free electrons' damping isn't calculated, but taken as 0.1 eV. The transitions between bands are smeared by 0.1 eV, and their lifetimes, which would smooth peaks and dips, are left out.", "A reflectance is a flat surface's at normal incidence, and the colour is that of its mirror reflection in daylight. They and ε are means over polarisations. The film is free-standing and has that mean ε, and the sunlight is AM1.5G. The sphere is far smaller than the wavelength, and a value for a range is a mean over photon energy.", "The lowest plasmon is taken as the first energy at which ε₁ rises through zero with an ε₂ under 2, or under 5 if that zero is sharp. The strongest peak of energy loss can lie far higher. Over 8 eV ε₁ often grazes zero, so the plasmon can be many eV wide, and another zero could have counted. Its energy hasn't been tested against measurement."], "values": {"unscreened_plasma_energy_of_free_electrons_eV": 4.04, "least_unscreened_plasma_energy_over_polarisations_eV": 3.65, "polarisation_of_plasmon_and_onset": "across c", "lowest_plasmon_eV": 15.25, "interband_onset_eV": null, "reflectance_percent": {"450 nm": 58, "550 nm": 58, "633 nm": 62, "650 nm": 62}, "permittivity_at_633_nm": {"ε1": -6.1, "ε2": 25}, "interband_ε2": {"0.5 eV": 35, "0.75 eV": 51, "1 eV": 43, "1.25 eV": 44, "1.5 eV": 31, "2 eV": 24, "3 eV": 15, "5 eV": 6.2}, "plasmonic_quality_−ε1/ε2_at_633_nm": 0.25, "colour_CIELAB": {"L*": 81, "a*": 2, "b*": 2, "C*": 3}, "sunlight_absorbed_by_an_opaque_piece_percent": 38, "daylight_through_a_10_nm_film_percent": 21, "width_of_hyperbolic_range_eV": 0.0, "absorption_of_a_small_sphere_in_water_um2_per_um3": {"400 to 700 nm": 15, "700 to 1350 nm": 4.0}, "mean_interband_ε2_from_800_to_2500_nm": 43}, "structure": {"cell": {"a": 3.2, "c": 7.51}, "sites": [["Mg", "1a", 0, 0, 0], ["Zr", "1a", 0, 0, 0.4045], ["Zr", "1b", 0.5, 0.5, 0.6918], ["Ni", "1b", 0.5, 0.5, 0.2114]], "relaxed_in": "r²SCAN", "starting_structure": "a calculated one from the Alexandria database"}, "ground_state": {"method": "r²SCAN", "program": "dft", "energy_above_hull_meV_per_atom": 100, "magnetic_order": "none"}, "notes_on_the_results": {"notes": ["The free electrons' plasma energy is 4.04 eV (4.2 across c and 3.7 along c). The plasmon is given for light polarised across c, where the crystal conducts best. That polarisation's ε₁ first rises through zero at 0.55 eV, but with an ε₂ of 41 that is too damped to count as a plasmon. The lowest zero that is sharp, or has little loss, is the plasmon at 15.25 eV.", "Up to 8 eV, the mean ε₂ of the transitions between bands has a local peak of 51 at 0.8 eV. For light polarised across c, the ε₂ of the transitions between bands is already over 1 at 0.3 eV, the lowest energy that is looked at, so no onset is given. A clear window, in which it stays under 1 just above the plasmon, is looked for only where the plasmon lies under 5 eV.", "At 633 nm, depending on the polarisation, it reflects 60% across c and 66% along c, a contrast of 6 points.", "The absorption of a small sphere of it in water has no strong, clear peak between 0.5 and 5 eV, but rises to 89 μm² per μm³ by 5 eV. The sphere's plasmon needs ε₁ near −3.5 and a small ε₂."]}, "run_times": {"this_property": ["r²SCAN single point with independent-particle optics (4 atoms, 768 k-points, 192-point k-mesh for the optics, 65 bands, k·p interpolation between the k-points): 32 s on 4 vCPUs (AMD EPYC)."]}}